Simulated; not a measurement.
{"formula": "CaAlSiN3", "space_group": "Cc", "property": "the gap, split-off energies, and Rashba and valley splittings of an insulator", "method": {"name": "a study of the band edges with spin–orbit coupling, starting from the crystal as relaxed in r²SCAN", "program": "dft", "settings": {"functional": "r2SCAN"}, "run_in": "r²SCAN with spin–orbit coupling", "as_run": ["The DFT code calculated the crystal again in r²SCAN with spin–orbit coupling, self-consistently and with no atom moved."], "in_general": "The DFT code finds the band edges self-consistently with spin–orbit coupling, on the ground state's structure. A Rashba or other linear coefficient is half the slope at which the spins' branches part, from where time reversal joins them. In r²SCAN, split-off energies lie typically 5% under the measurements in Carrier and Wei (arXiv:cond-mat/0403409). One giant Rashba splitting matches Sakano's photoemission (arXiv:1205.3005). The gaps are too narrow. The DFT code gives the levels and spins. Our own scripts take their differences and slopes, and take the crystal field out of a split-off energy by Hopfield's model.", "caveats": ["Al and Si are usually mixed on one site. Here they are ordered, in Cc."]}, "notes": ["The DFT code calculated the crystal again in r²SCAN with spin–orbit coupling, self-consistently and with no atom moved."], "values": {"band_gap_with_spin–orbit_coupling_in_r²SCAN_in_eV": 3.82, "split-off_energy_of_the_valence_edge_in_r²SCAN_in_eV": null, "spin_splitting_at_the_valence_edge_in_r²SCAN_in_meV": 0, "linear_coefficient_of_the_valence_edge's_spin_splitting_in_r²SCAN_in_eV_Å": null, "share_of_Rashba's_pattern_in_the_valence_edge's_spins_in_r²SCAN_in_%": null, "share_of_the_valence_edge's_spins_on_one_axis_in_r²SCAN_in_%": null, "overall_share_of_the_valence_edge's_spins_on_one_axis_in_r²SCAN_in_%": null, "split-off_energy_of_the_conduction_edge_in_r²SCAN_in_eV": null, "spin_splitting_at_the_conduction_edge_in_r²SCAN_in_meV": 0, "linear_coefficient_of_the_conduction_edge's_spin_splitting_in_r²SCAN_in_eV_Å": 0.0, "share_of_Rashba's_pattern_in_the_conduction_edge's_spins_in_r²SCAN_in_%": 0, "share_of_the_conduction_edge's_spins_on_one_axis_in_r²SCAN_in_%": null, "overall_share_of_the_conduction_edge's_spins_on_one_axis_in_r²SCAN_in_%": null, "valley_splitting_of_the_valence_edge_in_r²SCAN_in_meV": 0}, "structure": {"cell": {"a": 9.85, "b": 5.648, "c": 5.041, "beta": 90.12}, "sites": [["Ca", "4a", 0, 0.1874, 0], ["Al", "4a", 0.1765, 0.3407, 0.4675], ["Si", "4a", 0.3278, 0.1569, 0.9725], ["N", "4a", -0.0051, 0.2535, 0.5072], ["N", "4a", 0.2164, 0.3604, 0.1046], ["N", "4a", 0.2921, 0.1157, 0.6307]], "relaxed_in": "r²SCAN", "starting_structure": "a guess, made by putting its elements into the structure of NaSi2N3 from the Materials Project"}, "notes_on_the_results": {"notes": ["Band gap with the coupling: 3.82 eV, indirect, from a point near k = (0.02, 0, 0.17) to Γ, against 3.82 eV without it. At the conduction edge's k-point the direct gap is only 22 meV wider. Here k is in the reciprocal axes of the conventional cell.", "Without the coupling, neither edge is a threefold level that lies clear of the other bands, so no split-off energy is given.", "Spins at the valence edge: the band's two branches lie within 1 meV of each other. The edge is a valley away from the k-points at which time reversal makes them meet, so it has no linear coefficient.", "Spins at the conduction edge: the band's two branches lie within 1 meV of each other. Near Γ they have no splitting that is linear in k, or one with a coefficient under 0.05 eV Å."]}, "run_times": {"this_calculation": ["r²SCAN+SOC single point with band energies (12 atoms, 72 k-points, with a search for the band edges over many further k-points): 20 s on 16 vCPUs (AMD EPYC)."]}}